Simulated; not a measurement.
{"material": "amorphous SiO₂/largely crystalline HfO₂ with an oxide layer of 75% Sn and 25% Ce", "family": "dipole layers between amorphous silica and largely crystalline hafnia", "design": {"dopant": "Sn", "codopant": "Ce", "share": 25}, "added_cations_1e14_per_cm2": {"Ce": 1.81, "Sn": 5.44}, "method": "Learned potentials made this structure. NEP89 quenched the two films, and PET-MAD relaxed them, and then, with every mass set to 25 u, melted the middle of the stack at 5000 K, held it at 3200 K for 4.5 ps, cooled it to 1400 K in 9 ps and then to 100 K, and relaxed it. r²SCAN at 500 eV (PAW, Γ point, dipole correction) then relaxed it for up to 12 steps, towards 0.12 eV/Å. Atoms tagged 0 stayed where the potentials put them, and those tagged 2 moved as one body. The undoped stacks' and crystalline oxides' values were calculated beforehand in the DFT code, with the same PAW files. A threshold shift is the vacuum step of a blank, which is the same stack with a layer of HfO₂, less this stack's.", "check_against_measurements": "This method missed its check: for six elements, differences between mean shifts were 0.32 V off, where 0.25 was allowed and predicting no change gives 0.44. That supports a large change's direction, and not its size. The other quantities are unchecked. No measured shift was compared for Ce. No measured shift was compared for Sn.", "limits": "There is no silicon channel, gate metal or fixed charge, and the layer was put at the interface by hand. The potentials have no explicit long-range electrostatics. PET-MAD's energies favour large dipoles more than r²SCAN's do, so it probably exaggerates differences between layers. The slab's free faces can set its gap. The melt's height is fixed by an assumed volume for each oxide, which the added thickness mostly repeats.", "note": "This is one small glass. Its step scatters from glass to glass by 0.6 to 1.2 V, depending on the layer, so only the mean of many is a prediction. A state's shares are as the DFT code divides it among the atoms, and another division would give other shares.", "zero_of_the_shifts": "The blank only adds HfO₂ to HfO₂, which should shift nothing, yet its vacuum step lies 0.26 ± 0.05 V from that of the stack with no layer, for an unknown cause. So the zero of these shifts is unsure by about that much, and those from the blank were mostly more negative than the measured ones. This layer's mean shift is negative from the blank and positive from the stack with no layer, so the calculation doesn't show which way it moves a threshold.", "threshold_shift_of_all_cells_V": {"mean": -0.17, "standard_error": 0.061, "cells": 120, "mean_from_the_stack_with_no_layer": 0.108}, "r2SCAN": {"vacuum_step_hafnia_less_silica_eV": -2.54, "slab_gap_eV": 1.47, "highest_filled_state_shares": {"O": 0.96, "Si": 0.0, "Hf": 0.01, "Ce": 0.0, "Sn": 0.03}, "lowest_empty_state_shares": {"O": 0.04, "Si": 0.0, "Hf": 0.0, "Ce": 0.96, "Sn": 0.0}, "threshold_shift_V": 1.564, "largest_force_left_eV_per_angstrom": 0.098, "dopants": {"Ce": {"effective_coordination_number": 3.93, "oxygen_bond_angstrom": 2.169, "share_of_its_oxygens_on_Si": 0.22, "share_of_its_oxygens_on_Hf": 0.67}, "Sn": {"effective_coordination_number": 4.97, "oxygen_bond_angstrom": 2.026, "share_of_its_oxygens_on_Si": 0.32, "share_of_its_oxygens_on_Hf": 0.61}}, "Si_O_Si_bridges": 41, "oxygens_on_one_Si": 14, "O_O_bonds": 0}, "structure_from_the_learned_potentials": {"cell_angstrom": [10.5, 10.5, 30.0], "elements": "O O O O O O Si O Si Si Si O O O O O Si Si Si O O O O O O Si Si Si O O O Si O O O O Si O O O O Si O O O O Si Si O O Si Si O O Si O O O O O Si Si Si Si O O O Si O O O Si O O Hf O O Hf O Hf O O O Hf O Hf O O O O Hf O Hf Hf Hf Hf O O O O O O Hf O O O Hf O Hf O O O O Hf O O Hf Hf O O O Hf O O Hf O Hf O O O Hf Hf O O O Hf Hf O O O O Hf O O O O Ce O O O O O O O Sn O Sn O Sn Sn Ce O O O Sn O Sn O", "tags": "101110011011010001010010011000100001011110010000100011110011111001010101211122122221221112212111211211222111121122221212211221122111221221112221111111111111111111111111", "positions_angstrom": [[7.954, 2.729, 9.922], [5.072, 6.774, 6.743], [7.44, 5.533, 9.486], [0.967, 4.087, 12.038], [9.551, 9.572, 12.058], [7.881, 7.636, 6.406], [1.552, 8.604, 6.748], [7.622, 4.376, 11.744], [4.382, 5.302, 10.064], [4.148, 9.952, 6.581], [8.04, 9.409, 11.401], [5.289, 6.626, 10.393], [2.979, 3.093, 6.65], [2.679, 2.1, 12.359], [3.766, 5.393, 8.473], [9.77, 1.144, 8.838], [4.413, 2.364, 6.882], [5.215, 6.945, 16.254], [8.202, 1.289, 9.241], [5.277, 3.996, 10.524], [1.189, 4.68, 8.232], [5.832, 3.13, 6.574], [1.864, 10.109, 12.412], [2.469, 7.542, 7.613], [9.342, 5.638, 5.685], [1.662, 5.56, 11.608], [3.217, 0.56, 12.158], [9.357, 4.074, 6.131], [6.7, 7.83, 8.597], [0.802, 9.751, 7.612], [1.01, 6.375, 10.342], [0.252, 5.694, 9.093], [4.373, 0.968, 6.033], [9.897, 6.681, 8.092], [2.63, 5.498, 6.15], [6.344, 3.481, 18.561], [3.447, 0.871, 9.035], [9.344, 3.996, 15.12], [0.672, 9.823, 10.143], [6.982, 9.631, 12.564], [1.438, 6.321, 13.008], [7.42, 2.819, 6.854], [1.883, 1.278, 8.852], [8.813, 6.689, 18.933], [0.444, 3.66, 6.044], [4.423, 2.023, 8.47], [1.805, 4.212, 6.775], [0.62, 0.262, 8.851], [7.765, 7.874, 10.883], [3.784, 10.035, 8.173], [9.432, 7.019, 6.552], [6.34, 7.835, 7.02], [1.738, 5.434, 16.478], [9.764, 4.675, 9.921], [6.817, 6.957, 9.927], [0.642, 2.514, 14.071], [8.34, 2.939, 5.445], [7.462, 1.465, 7.787], [3.156, 5.284, 11.112], [3.704, 0.499, 10.592], [1.139, 2.528, 12.519], [7.272, 3.486, 17.164], [6.125, 3.683, 11.941], [3.541, 6.37, 7.198], [8.438, 3.956, 7.53], [7.834, 0.007, 10.166], [2.795, 9.296, 5.876], [8.23, 4.31, 10.221], [5.598, 9.187, 6.456], [4.35, 0.189, 13.2], [0.24, 7.899, 6.009], [0.432, 10.323, 11.659], [7.728, 3.161, 22.536], [5.995, 6.765, 18.958], [2.051, 6.629, 20.505], [8.262, 4.783, 17.463], [7.727, 10.162, 22.537], [3.889, 1.407, 23.034], [3.286, 9.806, 18.732], [1.224, 6.656, 24.129], [7.772, 1.409, 24.494], [10.256, 6.658, 22.735], [10.255, 3.158, 22.737], [10.326, 1.529, 18.727], [2.519, 4.907, 24.505], [1.224, 3.156, 24.129], [1.956, 1.738, 18.581], [0.766, 6.849, 18.689], [6.741, 1.454, 20.726], [7.771, 4.909, 24.492], [6.479, 3.156, 24.123], [3.553, 8.433, 20.892], [9.141, 4.907, 23.021], [2.364, 2.967, 20.347], [4.854, 5.035, 19.108], [9.988, 8.536, 19.217], [0.078, 1.407, 24.549], [0.391, 3.498, 17.812], [0.778, 10.056, 18.785], [5.332, 1.406, 24.555], [2.898, 1.407, 16.144], [6.377, 3.514, 15.818], [1.225, 10.156, 24.129], [0.077, 4.908, 24.551], [2.478, 6.66, 22.548], [8.867, 0.033, 19.246], [9.95, 4.848, 19.103], [8.79, 5.053, 20.866], [7.28, 10.116, 20.412], [10.254, 10.156, 22.738], [6.737, 7.524, 16.211], [3.501, 1.39, 20.906], [5.002, 10.157, 22.742], [6.478, 6.656, 24.123], [2.519, 1.41, 24.506], [5.331, 8.406, 24.554], [4.776, 8.452, 19.206], [9.142, 1.407, 23.022], [3.052, 3.778, 15.162], [2.476, 3.161, 22.546], [7.729, 6.661, 22.536], [7.383, 6.709, 20.474], [9.777, 6.654, 15.404], [2.519, 8.409, 24.503], [3.891, 8.406, 23.032], [8.75, 8.421, 20.843], [8.472, 6.776, 16.791], [5.331, 4.906, 24.554], [7.771, 8.408, 24.491], [0.072, 0.953, 16.701], [2.162, 10.248, 20.418], [9.563, 2.056, 15.292], [0.077, 8.406, 24.551], [5.002, 3.157, 22.742], [5.003, 5.467, 17.016], [6.478, 10.156, 24.124], [9.142, 8.407, 23.021], [1.006, 8.42, 20.698], [6.223, 4.927, 20.695], [6.189, 8.428, 20.791], [5.003, 6.656, 22.74], [3.889, 4.906, 23.033], [2.476, 10.163, 22.547], [3.582, 4.89, 20.865], [1.594, 8.731, 16.389], [4.683, 6.513, 14.807], [7.47, 10.252, 16.757], [1.041, 4.779, 20.35], [9.013, 8.652, 17.333], [0.799, 1.48, 20.659], [3.349, 3.769, 18.597], [4.256, 8.0, 17.036], [8.194, 2.118, 17.085], [5.341, 4.431, 13.112], [2.34, 3.171, 16.965], [8.179, 0.912, 14.551], [2.287, 7.127, 17.223], [6.309, 2.123, 12.309], [4.847, 4.514, 14.967], [7.332, 3.288, 20.461], [0.51, 5.134, 14.549], [3.368, 6.676, 18.959], [6.236, 9.813, 18.624], [0.184, 1.459, 11.726], [6.261, 0.615, 13.58], [5.967, 10.499, 15.51], [2.06, 10.482, 17.141], [9.113, 2.968, 19.589]]}, "structure_after_r2SCAN": {"cell_angstrom": [10.5, 10.5, 30.0], "elements": "O O O O O O Si O Si Si Si O O O O O Si Si Si O O O O O O Si Si Si O O O Si O O O O Si O O O O Si O O O O Si Si O O Si Si O O Si O O O O O Si Si Si Si O O O Si O O O Si O O Hf O O Hf O Hf O O O Hf O Hf O O O O Hf O Hf Hf Hf Hf O O O O O O Hf O O O Hf O Hf O O O O Hf O O Hf Hf O O O Hf O O Hf O Hf O O O Hf Hf O O O Hf Hf O O O O Hf O O O O Ce O O O O O O O Sn O Sn O Sn Sn Ce O O O Sn O Sn O", "tags": "101110011011010001010010011000100001011110010000100011110011111001010101211122122221221112212111211211222111121122221212211221122111221221112221111111111111111111111111", "positions_angstrom": [[7.974, 2.743, 9.923], [5.072, 6.774, 6.743], [7.456, 5.584, 9.532], [0.954, 4.284, 12.023], [9.459, 9.714, 12.096], [7.881, 7.636, 6.406], [1.552, 8.604, 6.748], [7.597, 4.392, 11.751], [4.371, 5.375, 10.037], [4.148, 9.952, 6.581], [7.957, 9.494, 11.442], [5.272, 6.691, 10.385], [2.979, 3.093, 6.65], [2.579, 2.216, 12.366], [3.766, 5.393, 8.473], [9.77, 1.144, 8.838], [4.413, 2.364, 6.882], [4.934, 7.576, 16.025], [8.202, 1.289, 9.241], [5.262, 4.074, 10.466], [1.189, 4.68, 8.232], [5.832, 3.13, 6.574], [1.736, 10.25, 12.45], [2.469, 7.542, 7.613], [9.342, 5.638, 5.685], [1.676, 5.71, 11.546], [3.091, 0.663, 12.149], [9.357, 4.074, 6.131], [6.7, 7.83, 8.597], [0.802, 9.751, 7.612], [1.018, 6.468, 10.267], [0.252, 5.694, 9.093], [4.373, 0.968, 6.033], [9.897, 6.681, 8.092], [2.63, 5.498, 6.15], [6.116, 4.238, 18.39], [3.447, 0.871, 9.035], [9.141, 4.497, 14.871], [0.612, 9.882, 10.186], [6.906, 9.766, 12.612], [1.433, 6.612, 12.862], [7.42, 2.819, 6.854], [1.883, 1.278, 8.852], [8.491, 7.423, 18.754], [0.444, 3.66, 6.044], [4.423, 2.023, 8.47], [1.805, 4.212, 6.775], [0.62, 0.262, 8.851], [7.694, 7.95, 10.948], [3.784, 10.035, 8.173], [9.432, 7.019, 6.552], [6.34, 7.835, 7.02], [1.496, 6.101, 16.323], [9.767, 4.701, 9.956], [6.808, 7.006, 9.95], [0.46, 2.774, 14.004], [8.34, 2.939, 5.445], [7.462, 1.465, 7.787], [3.162, 5.378, 11.103], [3.639, 0.553, 10.613], [1.052, 2.713, 12.492], [7.07, 4.18, 17.015], [6.042, 3.839, 11.912], [3.541, 6.37, 7.198], [8.438, 3.956, 7.53], [7.771, 0.044, 10.178], [2.795, 9.296, 5.876], [8.227, 4.325, 10.228], [5.598, 9.187, 6.456], [4.206, 0.244, 13.194], [0.24, 7.899, 6.009], [0.33, 10.467, 11.665], [7.368, 3.946, 22.364], [5.672, 7.509, 18.782], [1.747, 7.386, 20.326], [8.061, 5.486, 17.249], [7.367, 10.947, 22.364], [3.529, 2.192, 22.861], [2.958, 10.509, 18.538], [0.864, 7.441, 23.956], [7.411, 2.194, 24.321], [9.896, 7.443, 22.562], [9.895, 3.943, 22.564], [10.0, 2.274, 18.562], [2.158, 5.692, 24.332], [0.864, 3.941, 23.957], [1.654, 2.431, 18.47], [0.46, 7.579, 18.499], [6.473, 2.227, 20.548], [7.411, 5.694, 24.319], [6.118, 3.941, 23.951], [3.218, 9.193, 20.711], [8.781, 5.692, 22.848], [2.006, 3.73, 20.184], [4.551, 5.771, 18.921], [9.677, 9.268, 19.05], [-0.282, 2.192, 24.377], [0.146, 4.22, 17.699], [0.45, 10.796, 18.635], [4.972, 2.191, 24.382], [2.671, 2.101, 16.062], [6.166, 4.161, 15.691], [0.864, 10.941, 23.957], [-0.283, 5.693, 24.378], [2.118, 7.445, 22.375], [8.522, 0.757, 19.04], [9.654, 5.596, 18.933], [8.452, 5.813, 20.691], [6.948, 10.866, 20.246], [9.894, 10.941, 22.565], [6.46, 8.147, 16.057], [3.153, 2.157, 20.747], [4.642, 10.942, 22.569], [6.118, 7.44, 23.95], [2.158, 2.195, 24.333], [4.971, 9.19, 24.382], [4.453, 9.182, 19.025], [8.781, 2.192, 22.849], [2.809, 4.432, 15.008], [2.116, 3.946, 22.374], [7.369, 7.445, 22.364], [7.047, 7.471, 20.293], [9.547, 7.23, 15.235], [2.159, 9.194, 24.33], [3.53, 9.191, 22.859], [8.403, 9.186, 20.661], [8.229, 7.483, 16.588], [4.971, 5.691, 24.382], [7.41, 9.193, 24.318], [-0.183, 1.635, 16.574], [1.847, 11.024, 20.23], [9.3, 2.569, 15.089], [-0.283, 9.19, 24.379], [4.642, 3.941, 22.569], [4.696, 6.129, 16.834], [6.118, 10.94, 23.951], [8.782, 9.191, 22.848], [0.667, 9.161, 20.523], [5.894, 5.681, 20.521], [5.841, 9.179, 20.626], [4.642, 7.441, 22.567], [3.529, 5.691, 22.86], [2.116, 10.948, 22.374], [3.253, 5.688, 20.698], [1.258, 9.44, 16.237], [4.551, 7.07, 14.546], [7.204, 10.964, 16.7], [0.721, 5.545, 20.2], [8.746, 9.361, 17.138], [0.442, 2.239, 20.502], [3.068, 4.466, 18.464], [3.944, 8.641, 16.766], [7.992, 2.802, 16.962], [5.272, 4.711, 13.01], [2.088, 3.87, 16.827], [7.908, 1.318, 14.512], [1.989, 7.831, 17.022], [6.082, 2.282, 12.284], [4.639, 5.088, 14.784], [7.04, 4.068, 20.292], [0.296, 5.683, 14.395], [3.06, 7.416, 18.77], [5.896, 10.562, 18.485], [0.108, 1.615, 11.699], [6.075, 0.778, 13.501], [5.674, 10.984, 15.472], [1.733, 11.193, 16.982], [8.822, 3.73, 19.436]]}, "run_times": ["melt and quench of 2 cells with the learned potential PET-MAD, 64 runs (168 atoms): 2,030 to 7,468 s each on 4 vCPUs (AMD EPYC, Intel Xeon).", "r²SCAN relaxation, 128 runs (168 atoms): 374 to 7,427 s each on 16 vCPUs (AMD EPYC, Intel Xeon).", "HSE06 single point, 3 runs (168 atoms): 549 to 1,929 s each on 16 vCPUs (AMD EPYC, Intel Xeon)."]}